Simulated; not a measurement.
{"formula": "Bi2S2ICl", "space_group": "Pmm2", "property": "refractive index and optical absorption", "method": {"name": "r²SCAN with spin–orbit coupling, by independent particles, with the shift that would give HSE06's gap without the coupling, and without excitons, local fields or phonons", "program": "dft", "known_error": "In our tests it missed 15 measured gaps of compounds of Tl, Pb or Bi by 0.4 eV on average, mostly too low, and eight refractive indices were 4% too high."}, "notes": ["Each transition is smeared by 0.1 eV, which limits how well an onset is placed.", "Local fields would lower the index and the absorption most for light polarised perpendicular to its layers. In our tests on four layered semiconductors, that index less the one within the layers was 0.2 to 0.6 too high, so a large birefringence may be half the real one, and a small one many times too small or of the wrong sign.", "The remaining notes are on the crystal's structure and ground state.", "Without spin–orbit coupling, the gap in r²SCAN+rVV10 of a compound of Pb, Bi or Po can be far wider than the real one, as it is in PbTe and Bi₂Te₃.", "With spin–orbit coupling a gap in r²SCAN+rVV10 is usually too narrow, so it needn't be nearer the real one than the gap without."], "caution": "The crystal's structure or ground state is in some doubt; see the notes after the results.", "values": {"refractive_index_at_long_wavelengths": 3.23, "electronic_permittivity": 10.6, "refractive_index_at_589_nm": 4.05, "refractive_index_at_589_nm_by_polarisation": {"along a": 3.88, "along b": 4.87, "along c": 3.39}, "birefringence_at_long_wavelengths": 0.894, "birefringence_at_589_nm": 1.477, "abbe_number": null, "onset_of_direct_absorption_at_1_per_μm_eV": 1.42, "onset_above_band_gap_eV": 0.39, "onset_of_direct_absorption_at_10_per_μm_eV": 1.69, "direct_absorption_at_589_nm_per_μm": 29, "efficiency_of_an_ideal_solar_cell_0.5_μm_thick_by_direct_absorption_percent": 21.2}, "structure": {"cell": {"a": 4.15, "b": 5.547, "c": 8.172}, "sites": [["Bi", "1a", 0, 0, 0], ["Bi", "1d", 0.5, 0.5, 0.2837], ["S", "1b", 0, 0.5, 0.0519], ["S", "1c", 0.5, 0, 0.231], ["I", "1b", 0, 0.5, 0.5613], ["Cl", "1c", 0.5, 0, 0.774]], "relaxed_in": "r²SCAN+rVV10", "starting_structure": "a calculated one, made by putting other elements into a structure from the Materials Project or the Crystallography Open Database and relaxing it with the learned potential PET-OMat"}, "ground_state": {"method": "r²SCAN+rVV10", "program": "dft", "energy_above_hull_meV_per_atom": 57, "magnetic_order": "none"}, "notes_on_the_results": {"notes": ["Every transition is moved up by 0.33 eV, which without the coupling would make the least direct gap 2.05 eV, as in HSE06. The coupling narrows r²SCAN's least direct gap by 0.64 eV, to 1.09 eV, which the shift makes 1.42 eV. It narrows r²SCAN's band gap by 0.79 eV, and the same change turns the 1.82 eV in HSE06 into 1.02 eV.", "Some polarisation reaches 1 per μm at 1.42 eV, and at 1.51 eV all of them do, a spread of 0.10 eV. By axis, it is first reached at 1.51 eV along a, 1.42 eV along b and 1.46 eV along c.", "Up to 8 eV, the mean ε₂, smoothed by 0.1 eV, has peaks of 12 at 2.2 eV and 10 at 3.0 eV.", "Light of 589 nm lies above the direct gap, so the index there is the real part of a complex one, which we haven't tested and which can change fast with the wavelength. The mean index doesn't rise from 656 nm to 486, where it is 4.07 and 3.32, so it has no Abbe number.", "The mean indices, the absorption, its onsets and the efficiency are from n and k averaged over the three principal polarisations, whose permittivities are the eigenvalues of the complex tensor. The electronic permittivity is the mean of those eigenvalues in the static limit, and so needn't be the mean index squared. At 589 nm the three polarisations have indices of 3.39, 3.88 and 4.87, and coefficients 4πk/λ of 9.2, 10 and 69 per μm. Where the polarisations differ much, a real film or powder can be far from their mean, depending on its grains' size and orientation.", "Sunlight (AM1.5G) offers 47.0 mA/cm² above the band gap of 1.02 eV, of which a film 500 nm thick on a mirror, with no reflection at its front, absorbs 32.0 by direct transitions. With only the radiative loss of a perfect absorber with that gap, a film's efficiency would be 21.2%. With so indirect a gap a real film also absorbs with a phonon's help, as silicon does, and could be far more efficient.", "Without the coupling, by the same functional and shift, absorption would reach 1 per μm at 2.08 eV, which is 0.26 eV above its band gap of 1.82 eV; the spread between polarisations would be 0.27 eV; at 589 nm the absorption would be 0.72 per μm and the index 3.83; a film's efficiency would be 17.9%.", "The remaining notes are on the crystal's structure and ground state.", "The crystal's relaxation moved far from the starting structure."]}, "run_times": {"this_property": ["r²SCAN single point, 2 runs (6 atoms): 4 s (48 k-points) and 8 s (210 k-points) on 4 vCPUs (AMD EPYC).", "r²SCAN single point with band energies, 2 runs (6 atoms, 48 k-points): 7 s (bands at 37 k-points) and 8 s (bands at 89 k-points) on 4 vCPUs (AMD EPYC).", "HSE06 single point with band energies (6 atoms, 64 k-points, bands at 5 k-points): 9 s on 16 vCPUs (AMD EPYC).", "r²SCAN+SOC single point with band energies (6 atoms, 48 k-points, with a search for the band edges over many further k-points): 17 s on 16 vCPUs (Intel Xeon).", "r²SCAN+SOC single point with independent-particle optics (6 atoms, 315 k-points, 8,505-point k-mesh for the optics, 134 bands): 6.0 min on 16 vCPUs (AMD EPYC).", "r²SCAN single point with independent-particle optics (6 atoms, 315 k-points, 8,505-point k-mesh for the optics, 67 bands): 3.0 min on 16 vCPUs (Intel Xeon).", "r²SCAN single point with independent-particle optics (6 atoms, 96 k-points, 48-point k-mesh for the optics, 67 bands, k·p interpolation between the k-points): 23 s on 4 vCPUs (AMD EPYC).", "Together these used 2.6 vCPU-hours."]}}